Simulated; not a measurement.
{"formula": "SrAgSn", "space_group": "Pnma", "property": "electric field gradients and quadrupole couplings", "method": {"name": "r²SCAN", "program": "dft", "known_error": "In our tests on 74 crystals, 83 quadrupole couplings of various elements lay typically 10% from the measured ones, and within 25% four times in five, though small ones can be far off."}, "notes": ["The gradients are for atoms at rest. Vzz is the tensor's principal value of largest size. A coupling is the size of eQVzz/h, for the isotope's tabulated quadrupole moment Q (Stone, IAEA, INDC(NDS)-0833, 2021).", "Spin–orbit coupling is left out, which can move the gradients at and beside Sn. In our tests it moved some heavy elements' by next to nothing, and Bi's in Bi₂Se₃ by over half."], "caution": "Some of these results are doubtful; see the notes after them.", "values": {"sites": {"Sr": {"Vzz_1e21_V_per_m2": 1.14, "asymmetry": 0.18, "Vzz_axis": "at 53° to its shortest bond (to Ag)", "isotope": "87Sr", "quadrupole_coupling_size_MHz": 8.38, "highest_NQR_line_MHz": 1.39}, "Ag": {"Vzz_1e21_V_per_m2": 4.36, "asymmetry": 0.32}, "Sn": {"Vzz_1e21_V_per_m2": 12.1, "asymmetry": 0.23}}}, "structure": {"cell": {"a": 7.957, "b": 4.891, "c": 8.384}, "sites": [["Sr", "4c", 0.0046, 0.25, 0.2036], ["Ag", "4c", 0.3119, 0.25, 0.9172], ["Sn", "4c", 0.1944, 0.25, 0.5892]], "relaxed_in": "r²SCAN", "starting_structure": "a calculated one from the Open Quantum Materials Database"}, "ground_state": {"method": "r²SCAN", "program": "dft", "energy_above_hull_meV_per_atom": 33, "magnetic_order": "none"}, "notes_on_the_results": {"notes": ["At Ag and Sn, a coarser mesh of k-points may change the gradient by up to a quarter, or by 0.04 × 10²¹ V/m² where it is small.", "The remaining notes are on the crystal's structure and ground state.", "The crystal lies 33 meV per atom above another structure of this formula, one built by analogy with a form of EuAgSn, in space group Imm2."]}, "run_times": {"this_property": ["r²SCAN single point with electric field gradients, 2 runs (12 atoms): 14 s (300 k-points) and 19 s (600 k-points) on 16 vCPUs (Intel Xeon)."]}}